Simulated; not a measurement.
{"formula": "Rb2SbB3O8", "space_group": "P2_1/c", "property": "doping limits", "method": {"name": "r²SCAN supercells of the charged native defects, at one k-point, corrected for their size, and set against HSE06's band edges", "program": "VASP 6.6.1, with our DFT code for the band edges and the permittivity, and pydefect 0.10.1 for the correction", "known_error": "Where two crystals' limits differed by 0.75 eV or more, the one with the lower value had reached the higher measured carrier density in 26 of 26 p-type pairs, mostly against three oxides, and 36 of 47 n-type ones, and in wide gaps the limits can be too hopeful by 0.7 eV or more."}, "notes": ["The limits are from vacancies of Rb, Sb, B and O; the vacancy of a whole B₃O₈ ion; interstitial Rb, Sb, B and O; the antisites O on Rb, O on B, O on Sb, Rb on O, B on O, Sb on O, Sb on Rb, Sb on B and B on Sb. Of the sites of O, only three were calculated. Net charges are in brackets, with any spin. With its electrons paired, each is taken at its usual charges, or, if it has none, at growing charges of both signs, up to one that is too great for it, and beyond 4 only as far as its ions' full charges lead. Unpaired electrons are tried where one of those states has a level for them. A listed state needn't be the defect's stable one anywhere in the gap, and at a high charge may include carriers that the host traps beside it. No molecular ion was calculated as an interstitial. The supercell has 112 atoms, and its images lie 11.5 Å apart. There, at one mean-value k-point, away from Γ, VASP relaxed 197 defect structures with PBEsol, and then, with r²SCAN, each defect's best at each charge that it held. A relaxation stops, often at its first step in the second functional, once it is predicted to gain under 4 meV more in the first or 8 meV in the second, and that gain is counted. One that runs out of steps may have up to 50 meV left. The size correction (after Kumagai and Oba) uses a static permittivity of 6.2 to 7.1 by axis.", "A limit is the Fermi level at which the first of these native defects costs nothing, and says nothing of whether a dopant dissolves or is shallow.", "The remaining notes are on the crystal's structure and ground state.", "The gap in r²SCAN is typically 20 to 30% too narrow, by our tests."], "values": {"host_band_gap_eV": 5.67, "p_type_limit_above_valence_band_eV": null, "n_type_limit_below_conduction_band_eV": null, "growth_for_these_limits": "the best for each doping", "are_only_lower_bounds": true}, "structure": {"cell": {"a": 5.97, "b": 11.368, "c": 11.376, "beta": 103.67}, "sites": [["Rb", "4e", 0.2103, 0.0995, 0.416], ["Rb", "4e", 0.2504, 0.0977, 0.0175], ["Sb", "4e", 0.3695, 0.6902, 0.7193], ["B", "4e", 0.0989, 0.1666, 0.7073], ["B", "4e", 0.2423, 0.7405, 0.4468], ["B", "4e", 0.3332, 0.5237, 0.2046], ["O", "4e", 0.0155, 0.736, 0.9015], ["O", "4e", 0.0479, 0.6526, 0.7068], ["O", "4e", 0.1507, 0.0499, 0.6631], ["O", "4e", 0.2907, 0.641, 0.1806], ["O", "4e", 0.3094, 0.2276, 0.7701], ["O", "4e", 0.3078, 0.6614, 0.5416], ["O", "4e", 0.4159, 0.7153, 0.8979], ["O", "4e", 0.4506, 0.5175, 0.7403]], "relaxed_in": "r²SCAN", "starting_structure": "a measured one from the Crystallography Open Database"}, "ground_state": {"method": "r²SCAN", "program": "our DFT code", "energy_above_hull_meV_per_atom": 0, "magnetic_order": "none"}, "notes_on_the_results": {"notes": ["Aligned by the mean electrostatic potential, HSE06's valence-band top lies 0.85 eV below r²SCAN's, and its conduction-band bottom 0.36 eV above r²SCAN's, whose gap is 4.46 eV with the supercell's settings. These values leave out spin–orbit coupling, which hardly changes the ground state's gap. HSE06 can make a gap this wide too narrow, and both limits too hopeful. In our tests the limits were up to 0.7 eV too hopeful in main-group oxides and nitrides, and the gaps fell shortest in salts, while those of titanates and a tantalate were about right. The chemical potentials are bounded by the crystal's competing phases, calculated in our DFT code with r²SCAN at 0 K, and by O₂ at 1000 K and 1 bar, with free energies from CODATA and the NIST-JANAF tables. Any lower form of its own formula is ignored.", "p-type limit: not settled, since a calculation gave no energy for the B₃O₈ vacancy (7+), interstitial B (3+), interstitial Sb (5+) and Sb on B (2+), which might pin first. The structures that did settle put it at 1.19 eV or more, counted from the valence-band top into the gap. With the Fermi level at that value, the O vacancy (2+) costs nothing. This is with chemical potentials, counted from the elements at 0 K, of −2.35 eV for Rb, −3.09 eV for Sb, −5.21 eV for B and −1.10 eV for O, in equilibrium with O₂ gas at 1000 K and 1 bar, solid Rb₂B₄O₇ from the Materials Project and solid RbBO₂ from the Materials Project.", "In that growth, with the Fermi level at the valence-band top, the formation energies, in the order in which the donors would pin it, are −2.38 eV for the O vacancy (2+), −0.89 eV for interstitial Rb (+), −2.42 eV for Rb on O (3+), −0.64 eV for Rb on O (2+, spin 1/2), −0.44 eV for Sb on Rb (2+), −0.20 eV for the O vacancy (+, spin 1/2), −0.34 eV for Sb on O (5+), −0.16 eV for interstitial Sb (3+), 0.35 eV for Sb on O (4+, spin 1/2), 0.94 eV for B on O (3+), 1.26 eV for interstitial Sb (2+, spin 1/2), 1.99 eV for Sb on O (3+), 1.25 eV for Rb on O (+), 3.59 eV for B on O (2+, spin 1/2), 3.60 eV for Sb on O (2+, spin 1/2), 1.95 eV for Sb on Rb (+, spin 1/2), 3.86 eV for O on B (+), 8.25 eV for O on Sb (2+, spin 1/2), 6.46 eV for Sb on O (+), 6.86 eV for B on O (+) and 9.49 eV for O on Sb (+). For a lower form of B on O (+) and B on O (5+) there is only a rough estimate from PBEsol, by which each would pin the Fermi level later. Around the O vacancy (2+), its nearest B (at first 1.47 Å away) moves about 0.5 Å outwards.", "n-type limit: not settled, since a calculation gave no energy for the Sb vacancy (5−) and interstitial O (2−) and the atoms didn't settle around one form of the B vacancy (3−), which might pin first. The structures that did settle put it at 1.16 eV or more, counted from the conduction-band bottom into the gap. With the Fermi level at that value, the Rb vacancy (−) costs nothing. This is with chemical potentials, counted from the elements at 0 K, of −1.80 eV for Rb, −0.39 eV for Sb, −3.62 eV for B and −2.17 eV for O, in equilibrium with solid RbBO₂ from the Materials Project, solid RbSbO₃ (structure by analogy) and solid RbSbO₂ from the Materials Project.", "In that growth, with the Fermi level at the conduction-band bottom, the formation energies, in the order in which the acceptors would pin it, are −1.16 eV for the Rb vacancy (−), −0.08 eV for the B vacancy (3−), 0.65 eV for O on B (3−), 0.72 eV for B on Sb (2−), 0.77 eV for the B vacancy (2−, spin 1/2), 1.87 eV for Rb on O (3−), 2.14 eV for Sb on O (3−), 2.21 eV for O on B (2−, spin 1/2), 3.01 eV for Sb on O (2−, spin 1/2), 1.69 eV for Rb on O (−), 2.99 eV for O on Rb (−), 3.67 eV for B on Sb (−, spin 1/2), 3.99 eV for O on B (−), 4.01 eV for Sb on O (−) and 7.42 eV for B on O (−). Where a defect costs more at a greater charge, by these energies it never takes that charge with the Fermi level in the gap. For O on B (5−), O on Sb (3−), O on Sb (5−), O on Sb (7−), a lower form of Rb on O (3−), B on O (3−) and B on O (4−) there is only a rough estimate from PBEsol, by which each would pin the Fermi level later. Around the Rb vacancy (−), its 8 nearest O (at first 2.76 to 3.32 Å away) move about 0.05 Å outwards.", "O on Rb (3+), O on Rb (2+), O on B (3+), O on B (2+), Sb on O (7+), Sb on O (6+), Sb on Rb (4+) and Sb on Rb (3+) are left out, since each doesn't hold that charge here, and takes electrons from the valence band or from distant atoms. Rb on O (2−) and B on O (2−) are left out, since each doesn't hold that charge here, and gives electrons to the conduction band or to distant atoms. O on Rb (+), O on Sb (3+), O on Rb (3−) and O on Sb (−) are left out, since each gave no energy, so a limit may in truth lie deeper in the gap. Whether a defect holds a charge was tested only in PBEsol or r²SCAN, so a state that is left out might be held with the Fermi level between r²SCAN's band edge and HSE06's. One of the runs for each of O on Rb (3+), O on B (3+), O on Sb (+), Rb on O (3+), B on O (5+), Sb on O (7+), O on B (−), O on B (3−), O on B (5−), O on Sb (3−), O on Sb (5−) and O on Sb (7−) gave no usable energy, so a cheaper form may have been missed."]}, "run_times": {"this_property": ["Our DFT code, r²SCAN single point (56 atoms, 16 k-points): 12 s on 16 vCPUs (Intel Xeon).", "Our DFT code, HSE06 single point with band energies (56 atoms, 8 k-points, bands at 1 k-point): 4.4 min on 32 vCPUs (Intel Xeon).", "Our DFT code, r²SCAN single point with band energies (56 atoms, 36 k-points, bands at 4 k-points): 16 s on 16 vCPUs (Intel Xeon).", "Our DFT code, r²SCAN DFPT Γ-point phonons, permittivity and Born charges with their ground state (56 atoms, 16 k-points, further k-points of its own for the field's response): 2.1 min on 16 vCPUs (AMD EPYC).", "pydefect, finite-size charge corrections, 196 runs: 1 to 4 s each on 4 vCPUs, summing to 7.6 min.", "Our DFT code, r²SCAN DFPT permittivity and Born charges with their ground state (56 atoms, 16 k-points, further k-points of its own for the field's response): 65 s on 16 vCPUs (Intel Xeon).", "Our DFT code, RPA@r²SCAN dielectric matrix at one q-point with its ground state (56 atoms, 2 k-points, 3,129 empty bands, 100 eV screening cutoff): 2.4 min on 16 vCPUs (AMD EPYC).", "Our DFT code, DD-RSH-CAM single point (56 atoms, 8 k-points): 4.7 min on 32 vCPUs (Intel Xeon).", "Our DFT code, DD-RSH-CAM's screened stand-in single point with band energies (56 atoms, 8 k-points, bands at 1 k-point): 5.6 min on 32 vCPUs (Intel Xeon).", "Its runs, timed or not, include those on the perfect crystal, and any on an element, but not those behind its hull of competing phases."]}}